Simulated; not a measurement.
{"subject": "A step of wet etching: the Sc–N bond of Sc(OH)₂(H₂O)–NHSc(OH)₂(H₂O), attacked in water by H₃O⁺ (hydrolysis), with 3 further water molecules", "context": "The cluster is a free molecule that stands for one site of ScN, with no lattice to hold it. A metal starts with at most four neighbours here, fewer than it has in many solids, and so may react far more easily than its film. Its levels include its uptake of water, which is taken to be fast, so they aren't like for like with a nonmetal's. It can take up only the case's own few waters, which it shares with any second metal, so it may still have too few. The etchant is met in acid baths. Clusters and etchants are crossed systematically, so this needn't be a workable etch, and one step's rate isn't a film's etch rate.", "cluster_smiles": "[OH][Sc]([OH])(<-[OH2])[NH:2][Sc:1]([OH])([OH])<-[OH2]", "etchant_smiles": "[OH3+:3]", "numbered_atoms": "1 is the centre, 2 leaves it, and 3 or an atom like it attacks. Protons on N, O, S and halogens are free to move, so the names are of the starting forms.", "total_charge": 1, "method": {"search": "A learned potential (OrbMol-v2), with a correction for the solvent that we fitted to DFT, searched at random for the complexes, intermediates and saddles, with protons passing directly or by way of the other molecules. It kept only paths on which the named etchant breaks the named bond, though a water may bind the centre too, and which leave the cluster's other bonds whole. So an attack by another of the molecules, on another bond or on a capping group may be faster. It also left out structures with a further bridge to a metal, which can be much lower. Most of that search ran on a quicker network that we taught to copy the potential, which then refined the lowest. A second search tried more of the waters on each metal, and other ways of sharing them and their protons, at the minima and saddles of the likelier paths, and a third did so again at those that then seemed to decide the barrier. DFT converged those that seemed clearly lower, and ωB97M-V chose among them. B3LYP-D4 binds each of a metal's ligands about 10 kJ/mol more weakly than ωB97M-V. That, and its liking for H₃O⁺, were then allowed for in choosing those forms, the paths and the side wells. All structures are closed shells, so no path by way of radicals, or of the solid's own electrons and holes, was searched.", "structures_and_vibrations": "B3LYP-D4 in PySCF, in a C-PCM continuum of water with SMD's radii (but at least 2 Å for metals), then converged the lowest candidates, followed each saddle downhill to both its ends by relaxations in short steps, and gave the vibrations, by differences of its forces. Its basis is def2-SVP on H to F, and def2-TZVP on heavier atoms without the main groups' f functions, with diffuse functions on N, chalcogens and halogens. Every structure, vibration and energy here is from DFT or beyond. ", "energies": "Final energies are single points by PySCF, in the def2-TZVPD basis with density fitting, in SMD's continuum of water at 25 °C, with SMD18's radii for Br and I and at least 2 Å for each metal. Elements past Kr have def2's scalar-relativistic core potentials, and there is no other relativity, no spin–orbit coupling and no counterpoise correction. The second continuum is C-PCM, with 1.2 times the van der Waals radii (1.32 Å for H, and at least 2.4 Å for metals) and no surface tensions. The values in a vacuum are on the same structures. There most ions with two or more negative charges don't bind their last electrons, which only the basis holds in. CCSD(T) is a composite estimate of its basis limit in a vacuum, with ωB97M-V's solvation energy added: Hartree–Fock in quadruple zeta, MP2's correlation extrapolated from triple and quadruple zeta (both by PySCF), and Psi4's DLPNO-CCSD(T) less its local MP2 in triple zeta, with its normal cut-offs, but for a tight one on pairs and looser ones on triples. The bases are jun-cc-pV(n+d)Z for H, B to F and Al to Cl, cc-pwCVnZ for the d block, and aug-cc-pwCVnZ less its highest diffuse shell for the heavier p block, with core potentials from Cu on. The d block's outer cores and the heavier p block's d shells are correlated, and other cores are frozen. On 14 small reactions of ours, the local approximation was 0.014 eV (0.6% of their mean size) from canonical CCSD(T) on average, and at most 0.04 eV (3%), and bound every complex a little too weakly.", "charges_and_bond_orders": "Charges, Wiberg's bond orders (both in intrinsic atomic orbitals) and frontier levels are ωB97M-V's in SMD. Atoms are numbered by their lines in that point's own structure, and angles are in degrees.", "free_energies": "A free energy adds to each method's energy the zero-point and thermal terms of a rigid rotor and harmonic oscillator, with Grimme's free-rotor entropy for soft modes, at 1 mol/L. Each state is the lowest arrangement that was found for it, with no symmetry number or entropy of conformers, so values are for one bond. Changes of conformer and of hydrogen bonds, the moves of protons away from an intermediate's centre or within the reactants' and products' complexes, and a metal's uptake of water are all taken to be fast.", "barriers_and_rates": "The barrier is the largest rise in free energy along the path, from the separate reactants, their complex, or any intermediate that is reached before that rise's top. B3LYP-D4, with estimated thermal terms, judges which minima off the path are so reached. But where such a minimum seemed deep enough to raise the barrier, and its way in lay within about 30 kJ/mol of that top, ωB97M-V at 25 °C settles it for all methods. Every method's barrier is along the path that is lowest by ωB97M-V, which needn't be its own lowest. Rates are Eyring's, with no tunnelling or recrossing. The continuum is that of pure water at 25 °C at every temperature, which is a rough stand-in for a hot or concentrated bath, and its own entropy is counted in the energy. Bringing molecules together costs a gas's entropy here, so a barrier from the separate reactants probably grows too fast with temperature, by roughly 15 kJ/mol in 100 K, and these rates give no reliable activation energy."}, "known_errors": "These calculations missed their check against measurements, in every method. On 31 measured rates of molecules in water, ωB97M-V's barriers are 13 kJ/mol (17%) off on average, which is over a hundredfold in rate. It orders 49 of 53 clearly different pairs of molecules' rates rightly, but its differences are about as far off as the measured ones are large. Against 19 etch rates of Si, Ge and their compounds, each taken as one site's barrier, it's 27 kJ/mol (30%) off, and orders only 16 of 21 clear pairs rightly, so it doesn't predict selectivities. Its 22 activation energies are 30 kJ/mol (51%) too low on average. No molecule tested an oxidation, fluoride's attack on Si, or any bond of Si or Ge but Si–O, and nothing tested HfO₂, ZrO₂, a low-k film or any III–V compound but AlN. For metals, ωB97M-V's barriers are 15 kJ/mol (29%) too low on average for eight exchanges on dissolved Al and Ga. Against nine etch rates of metals' oxides they are 44 (54%) too low, and order only 8 of 14 clear pairs rightly. Water's own path also runs in such a bath, so a barrier above water's doesn't mean that this etchant slows the step. In our own tests, three new searches in place of the one, with an earlier and less thorough way of following them up, moved 102 barriers by 4 kJ/mol (6%) on average, 13 of them by over 10, and by at most 26. Converging and vibrating the structures again in a triple-zeta basis on every atom moved 21 smaller cases' barriers by 1.2 kJ/mol (1.4%) on average, and by at most 4. The forces leave out the grid's response. Adding it, on a finer grid, moved 34 structures' free energies by 0.3 kJ/mol on average (0.4% of a typical barrier), and by at most 3.", "separate_reactants": {"about": "The zero of every level is the cluster alone at 1 mol/L, and the etchant together with its waters at 1 mol/L, each in the continuum. The cluster's form has NH₂(Sc)(Sc) and OH(Sc) in place of the named form's NH(Sc)(Sc) and OH₂(Sc), since none was found that is clearly lower by ωB97M-V. Its metal has taken up no more water there, so the other levels include any that it then binds.", "cluster": {"centre": "Sc6", "centre's_charge": 1.43, "centre's_neighbours": [{"atoms": "Sc6–N5", "group": "NH₂(Sc), which leaves", "length_ang": 2.185, "bond_order": 0.46, "charge": -1.04, "hydrogen_bonds_accepted": 0}, {"atoms": "Sc6–O7", "group": "OH", "length_ang": 1.953, "bond_order": 0.78, "charge": -0.93, "hydrogen_bonds_accepted": 0, "angle_from_the_leaving_atom": 105}, {"atoms": "Sc6–O8", "group": "OH", "length_ang": 2.018, "bond_order": 0.6, "charge": -0.88, "hydrogen_bonds_accepted": 1, "angle_from_the_leaving_atom": 102}, {"atoms": "Sc6–O9", "group": "OH", "length_ang": 1.95, "bond_order": 0.81, "charge": -0.91, "hydrogen_bonds_accepted": 0, "angle_from_the_leaving_atom": 110}], "highest_filled_eV": -10.562, "lowest_empty_eV": 0.489}, "etchant_with_its_waters": {"molecules": "H₃O⁺ + 3 H₂O", "highest_filled_eV": -12.24, "imaginary_modes_counted_as_real_per_cm": ["30i"]}}, "mechanism": "hydrolysis, in which the metal's uptake of water isn't counted as a step of its own", "lowest_path_found": [{"point": "the reactants' complex", "molecules": "Sc₂H₁₈NO₁₀⁺", "free_energy_at_25_C_kJ_per_mol": {"ωB97M-V": -128.9, "PBE0-D3(BJ)": -99.8, "r²SCAN-D4": -116.4, "LC-ωPBE-D3(BJ)": -115.2, "ωB97M-V in C-PCM": -154.5}, "energy_without_thermal_terms_by_ωB97M-V_kJ_per_mol": -203.6, "centre": "Sc6", "centre's_charge": 1.35, "centre's_neighbours": [{"atoms": "Sc6–N5", "group": "NH₂(Sc), which leaves", "length_ang": 2.202, "bond_order": 0.47, "charge": -0.99, "hydrogen_bonds_accepted": 0}, {"atoms": "Sc6–O7", "group": "OH", "length_ang": 1.97, "bond_order": 0.79, "charge": -0.91, "hydrogen_bonds_accepted": 0, "angle_from_the_leaving_atom": 102}, {"atoms": "Sc6–O8", "group": "OH", "length_ang": 2.023, "bond_order": 0.62, "charge": -0.87, "hydrogen_bonds_accepted": 1, "angle_from_the_leaving_atom": 93}, {"atoms": "Sc6–O9", "group": "OH₂", "length_ang": 2.211, "bond_order": 0.32, "charge": -0.75, "hydrogen_bonds_accepted": 0, "angle_from_the_leaving_atom": 89}, {"atoms": "Sc6–O10", "group": "OH₂", "length_ang": 2.289, "bond_order": 0.27, "charge": -0.71, "hydrogen_bonds_accepted": 0, "angle_from_the_leaving_atom": 166}, {"atoms": "Sc6–O13", "group": "OH₂", "length_ang": 2.296, "bond_order": 0.26, "charge": -0.71, "hydrogen_bonds_accepted": 0, "angle_from_the_leaving_atom": 88}]}, {"point": "saddle 1", "what": "Between the two ends of its descents, Sc6–N5 breaks, H24 moves from O10 to N5 and H30 moves from O13 to O9.", "unstable_mode_per_cm": "140i", "that_mode_mostly_changes": ["N5–Sc6", "N5–H24"], "free_energy_at_25_C_kJ_per_mol": {"ωB97M-V": -73.4, "PBE0-D3(BJ)": -50.8, "r²SCAN-D4": -68.3, "LC-ωPBE-D3(BJ)": -61.5, "ωB97M-V in C-PCM": -101.4}, "energy_without_thermal_terms_by_ωB97M-V_kJ_per_mol": -150.5, "centre": "Sc6", "centre's_charge": 1.37, "centre's_neighbours": [{"atoms": "Sc6–N5", "group": "NH₂(Sc), which leaves", "length_ang": 2.849, "bond_order": 0.13, "charge": -1.01, "hydrogen_bonds_accepted": 1}, {"atoms": "Sc6–O7", "group": "OH", "length_ang": 1.956, "bond_order": 0.82, "charge": -0.89, "hydrogen_bonds_accepted": 0, "angle_from_the_leaving_atom": 163}, {"atoms": "Sc6–O8", "group": "OH₂", "length_ang": 2.271, "bond_order": 0.28, "charge": -0.71, "hydrogen_bonds_accepted": 0, "angle_from_the_leaving_atom": 79}, {"atoms": "Sc6–O9", "group": "OH", "length_ang": 2.031, "bond_order": 0.59, "charge": -0.86, "hydrogen_bonds_accepted": 1, "angle_from_the_leaving_atom": 93}, {"atoms": "Sc6–O10", "group": "OH₂", "length_ang": 2.24, "bond_order": 0.28, "charge": -0.75, "hydrogen_bonds_accepted": 0, "angle_from_the_leaving_atom": 62}, {"atoms": "Sc6–O11", "group": "OH", "length_ang": 2.016, "bond_order": 0.6, "charge": -0.89, "hydrogen_bonds_accepted": 1, "angle_from_the_leaving_atom": 80}], "other_changing_bonds": [{"atoms": "N5–H24", "length_ang": 1.731, "bond_order": 0.13}, {"atoms": "O9–H30", "length_ang": 1.465, "bond_order": 0.22}, {"atoms": "O13–H30", "length_ang": 1.046, "bond_order": 0.61}]}, {"point": "the products' complex", "molecules": "ScH₁₁NO₅⁺ + ScH₇O₅", "free_energy_at_25_C_kJ_per_mol": {"ωB97M-V": -175.9, "PBE0-D3(BJ)": -157.3, "r²SCAN-D4": -171.8, "LC-ωPBE-D3(BJ)": -167.9, "ωB97M-V in C-PCM": -206.8}, "energy_without_thermal_terms_by_ωB97M-V_kJ_per_mol": -249.2, "centre": "Sc6", "centre's_charge": 1.42, "centre's_neighbours": [{"atoms": "Sc6–N5", "group": "NH₃(Sc), which leaves", "length_ang": 6.222, "bond_order": 0, "charge": -0.81, "hydrogen_bonds_accepted": 0}, {"atoms": "Sc6–O7", "group": "OH", "length_ang": 2.015, "bond_order": 0.59, "charge": -0.9, "hydrogen_bonds_accepted": 1}, {"atoms": "Sc6–O9", "group": "OH", "length_ang": 2.009, "bond_order": 0.61, "charge": -0.88, "hydrogen_bonds_accepted": 1}, {"atoms": "Sc6–O10", "group": "OH₂", "length_ang": 2.157, "bond_order": 0.38, "charge": -0.74, "hydrogen_bonds_accepted": 0}, {"atoms": "Sc6–O11", "group": "OH", "length_ang": 1.965, "bond_order": 0.78, "charge": -0.92, "hydrogen_bonds_accepted": 0}, {"atoms": "Sc6–O12", "group": "OH₂", "length_ang": 2.249, "bond_order": 0.3, "charge": -0.7, "hydrogen_bonds_accepted": 0}]}], "barrier": {"at_25_C_kJ_per_mol": {"ωB97M-V": 55.4, "PBE0-D3(BJ)": 49.0, "r²SCAN-D4": 48.1, "LC-ωPBE-D3(BJ)": 53.7, "ωB97M-V in C-PCM": 53.1}, "range_over_the_methods_kJ_per_mol": 7.3, "that_range_as_percent_of_ωB97M-V's_barrier": 13, "by_ωB97M-V_it_runs": "from the reactants' complex to saddle 1", "its_parts_by_ωB97M-V_kJ_per_mol": {"energy_in_a_vacuum": 33.5, "the_continuum": 19.6, "zero_point_energy": -1.1, "thermal_enthalpy": -3.4, "minus_T_times_entropy": 6.8}, "the_same_rise_by_the_structures'_B3LYP-D4_kJ_per_mol": 52.3}, "rates": [{"celsius": 25, "barrier_by_ωB97M-V_kJ_per_mol": 55.4, "log10_of_the_rate_per_second_with_1_mol_per_L_of_etchant": {"ωB97M-V": 3.1, "PBE0-D3(BJ)": 4.2, "r²SCAN-D4": 4.4, "LC-ωPBE-D3(BJ)": 3.4, "ωB97M-V in C-PCM": 3.5}}, {"celsius": 80, "barrier_by_ωB97M-V_kJ_per_mol": 57.0, "log10_of_the_rate_per_second_with_1_mol_per_L_of_etchant": {"ωB97M-V": 4.4, "PBE0-D3(BJ)": 5.4, "r²SCAN-D4": 5.5, "LC-ωPBE-D3(BJ)": 4.7, "ωB97M-V in C-PCM": 4.8}}, {"celsius": 160, "barrier_by_ωB97M-V_kJ_per_mol": 59.5, "log10_of_the_rate_per_second_with_1_mol_per_L_of_etchant": {"ωB97M-V": 5.8, "PBE0-D3(BJ)": 6.6, "r²SCAN-D4": 6.7, "LC-ωPBE-D3(BJ)": 6.0, "ωB97M-V in C-PCM": 6.1}}], "net_reaction": {"about": "That bond's reaction with the neutral reagent, between separate molecules in the continuum with no explicit water, each at 1 mol/L but for water, which is pure. The form of [OH][Sc]([OH])(<-[OH2])[NH][Sc]([OH])([OH])<-[OH2] that is used has NH₂(Sc)(Sc) and OH(Sc) in place of the named form's NH(Sc)(Sc) and OH₂(Sc), since none was found that is clearly lower by ωB97M-V. The form of [NH2][Sc]([OH])([OH])<-[OH2] that is used has NH₃(Sc) and OH(Sc) in place of the named form's NH₂(Sc) and OH₂(Sc), since none was found that is clearly lower by ωB97M-V. Against eight measured equilibria, ωB97M-V's net reactions are 28 kJ/mol (109%) too favourable for the four in which HF replaces a borate's OH, and 6 (47%) off on average for the rest.", "smiles": "O + [OH][Sc]([OH])(<-[OH2])[NH][Sc]([OH])([OH])<-[OH2] >> [NH2][Sc]([OH])([OH])<-[OH2] + [OH][Sc]([OH])([OH])<-[OH2]", "free_energy_at_25_C_kJ_per_mol": {"ωB97M-V": -48.1, "PBE0-D3(BJ)": -40.7, "r²SCAN-D4": -45.8, "LC-ωPBE-D3(BJ)": -44.9, "CCSD(T)": -46.0, "ωB97M-V in C-PCM": -45.6}, "energy_without_thermal_terms_by_ωB97M-V_kJ_per_mol": -24.0}, "starts_in_the_search": 10992, "series": ["M(OH)₂(H₂O)–NHM(OH)₂(H₂O), in which what changes is the element M", "Sc(OH)₂(H₂O)–NHSc(OH)₂(H₂O) with each etchant"], "structures_ang": {"the separate cluster": ["O 0.676 -2.477 -1.333", "Sc -0.095 -1.773 0.285", "O -0.111 -2.988 1.796", "O -2.043 -0.980 -0.039", "N 0.978 0.025 0.777", "Sc 0.235 1.814 -0.232", "O 0.861 1.651 -2.075", "O -1.761 1.523 -0.193", "O 0.796 3.400 0.752", "H 1.103 -3.301 -1.598", "H 0.309 -3.852 1.901", "H -2.039 0.060 -0.121", "H -2.617 -1.335 -0.735", "H 1.970 -0.083 0.538", "H 1.646 2.041 -2.483", "H -2.345 2.032 0.388", "H 0.958 0.181 1.791", "H 1.479 4.062 0.579"], "the reactants' complex": ["O -2.866 0.580 -2.044", "Sc -0.966 0.729 -1.517", "O 1.062 1.569 -1.205", "O -0.308 -1.118 -2.026", "N -1.017 0.141 0.598", "Sc 0.714 -0.710 1.659", "O 0.370 -0.141 3.513", "O 1.947 0.774 1.050", "O 1.166 -1.935 -0.125", "O 2.418 -2.035 2.422", "O -1.471 2.883 -0.942", "O -0.486 1.579 -3.578", "O -0.566 -2.559 2.121", "H -3.502 1.307 -2.074", "H 1.231 2.511 -1.353", "H -1.291 -2.455 2.758", "H -0.028 -1.343 -2.924", "H -1.801 -0.511 0.709", "H 0.040 -0.653 4.263", "H 1.472 1.325 -0.295", "H 1.173 -2.901 -0.064", "H 0.598 -1.682 -0.946", "H -0.891 3.352 -0.322", "H 3.135 -2.259 1.807", "H 2.853 -1.758 3.243", "H -2.377 3.081 -0.660", "H -1.299 0.971 1.131", "H 0.427 1.540 -3.904", "H -1.046 1.303 -4.321", "H -0.941 -3.054 1.376", "H 2.251 1.468 1.651"], "saddle 1": ["O 2.587 -1.921 1.925", "Sc 1.676 -0.541 0.332", "O 3.025 -0.905 -1.006", "O 3.002 0.915 1.397", "N 0.543 0.931 -0.702", "Sc -2.251 0.383 -0.604", "O -4.172 0.366 -0.972", "O -2.257 2.581 -1.174", "O -1.973 -1.611 -0.333", "O -1.217 0.141 -2.577", "O -1.928 0.899 1.318", "O 0.309 -0.136 2.026", "O 0.445 -2.247 -0.123", "H 2.538 -2.874 1.749", "H 3.861 -1.326 -1.235", "H -2.680 2.826 -2.014", "H 3.636 1.436 0.878", "H 1.117 1.409 -1.405", "H -4.740 1.146 -0.900", "H -1.434 3.094 -1.137", "H 3.505 -1.751 2.190", "H -2.515 -2.075 0.320", "H 2.588 1.536 2.018", "H -0.378 0.378 -2.060", "H -1.112 -0.777 -2.874", "H -2.068 1.800 1.639", "H 0.207 1.686 -0.097", "H 0.163 -0.816 2.700", "H 0.696 -2.800 -0.878", "H -0.575 -2.034 -0.215", "H -0.600 0.285 1.814"], "the products' complex": ["O -3.009 0.937 2.067", "Sc -1.473 -0.024 1.323", "O -0.118 -1.510 0.440", "O 0.016 1.263 1.745", "N -1.123 -1.183 3.291", "Sc 2.082 0.791 -1.663", "O 2.056 -1.042 -0.827", "O -2.926 -1.720 0.843", "O 0.254 1.506 -2.088", "O 2.019 1.734 0.276", "O 3.809 1.610 -2.117", "O 2.080 -0.085 -3.734", "O -1.745 0.677 -0.730", "H -3.935 0.677 2.159", "H -0.117 -2.439 0.711", "H -3.877 -1.528 0.845", "H -2.766 -2.267 0.057", "H -1.175 -0.564 4.104", "H 1.332 -0.645 -3.999", "H 2.313 -1.819 -1.345", "H 2.877 -0.543 -4.047", "H -0.015 1.806 -2.968", "H 0.760 -1.338 -0.064", "H 1.210 1.550 0.901", "H 2.817 1.695 0.825", "H 4.223 1.698 -2.986", "H -0.205 -1.635 3.329", "H -0.125 1.992 2.366", "H -2.471 1.304 -0.865", "H -0.953 1.022 -1.290", "H -1.816 -1.920 3.444"]}, "run_times": ["search by a learned potential (OrbMol-v2) plus a model of solvation (31 atoms): 623 s on 32 vCPUs (AMD EPYC).", "convergence of saddles, with the descents to their ends, by B3LYP-D4 in C-PCM water, in PySCF, 2 runs (31 atoms): 609 to 1,240 s each on 16 vCPUs (AMD EPYC).", "relaxation of the lowest candidates by B3LYP-D4 in C-PCM water, in PySCF, 4 runs (31 atoms): 527 to 938 s each on 16 vCPUs (AMD EPYC, Intel Xeon).", "search by a learned potential (OrbMol-v2) plus a model of solvation, 10 runs (11 to 31 atoms): 44 to 950 s each on 16 vCPUs (AMD EPYC, Intel Xeon).", "vibrations by B3LYP-D4 in C-PCM water, in PySCF, 3 runs (31 atoms): 1,021 to 1,896 s each on 32 vCPUs (AMD EPYC).", "def2-TZVPD single points in PySCF, in four functionals in SMD water, and in ωB97M-V also in C-PCM and a vacuum, 6 runs (31 atoms): 906 to 1,289 s each on 8 vCPUs (AMD EPYC, Intel Xeon).", "relaxation of the lowest candidates by B3LYP-D4 in C-PCM water, in PySCF (18 atoms): 319 s on 8 vCPUs (AMD EPYC).", "vibrations by B3LYP-D4 in C-PCM water, in PySCF (18 atoms): 409 s on 16 vCPUs (AMD EPYC).", "relaxation of the lowest candidates by B3LYP-D4 in C-PCM water, in PySCF, 4 runs (3 to 13 atoms): 17 to 139 s each on 4 vCPUs (AMD EPYC).", "vibrations by B3LYP-D4 in C-PCM water, in PySCF, 4 runs (3 to 13 atoms): 7 to 174 s each on 4 vCPUs (AMD EPYC, Intel Xeon).", "search by a learned potential (OrbMol-v2) plus a model of solvation, 2 runs (3 to 10 atoms): 10 to 258 s each on 4 vCPUs (AMD EPYC).", "def2-TZVPD single points in PySCF, in four functionals in SMD water, and in ωB97M-V also in C-PCM and a vacuum, 5 runs (3 to 18 atoms): 18 to 588 s each on 4 vCPUs (AMD EPYC)."]}